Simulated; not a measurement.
{"formula": "Nb4GaSiC2", "space_group": "P-6m2", "property": "Bader charges", "method": {"name": "r²SCAN, with Bader's analysis of the density", "program": "our DFT code", "known_error": "In our tests on over 100 crystals, our DFT code's and VASP's mean charges of an element differed by 0.01 e in the median, and by about 0.3 e at most, in perchlorates, where our DFT code's match a calculation with all the electrons."}, "notes": ["Sites are numbered by element in the order of the structure's list, and are given only where an element's atoms differ by 0.05 e or more.", "A Bader charge is not an oxidation state: in a salt it's usually smaller, and in an alloy it also counts how the atoms share the space.", "Our own script averages the atoms' charges, and gives any maximum of the density on a bond between two like atoms of a non-metal or metalloid to those atoms.", "Electrons between the atoms, as in an electride, count as an atom's unless the density has a maximum there."], "values": {"mean_charges_e": {"Nb": 1.32, "Ga": -0.7, "Si": -0.9, "C": -1.85}, "charges_of_unlike_sites_e": {"Nb1": 1.35, "Nb2": 1.29}, "mean_basin_volumes_Å3": {"Nb": 13.3, "Ga": 19.5, "Si": 18.2, "C": 11.3}}, "structure": {"cell": {"a": 3.188, "c": 12.894}, "sites": [["Nb", "2g", 0, 0, 0.352], ["Nb", "2h", "1/3", "2/3", 0.165], ["Ga", "1a", 0, 0, 0], ["Si", "1d", "1/3", "2/3", 0.5], ["C", "2i", "2/3", "1/3", 0.2569]], "relaxed_in": "r²SCAN", "starting_structure": "a calculated one from the Open Quantum Materials Database"}, "ground_state": {"method": "r²SCAN", "program": "our DFT code", "energy_above_hull_meV_per_atom": 54, "magnetic_order": "none"}, "run_times": {"this_property": ["Our DFT code, r²SCAN single point with Bader charges (8 atoms, 1,024 k-points): 28 s on 4 vCPUs (AMD EPYC)."]}}